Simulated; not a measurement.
{"material": "amorphous Al₀.₈Zr₀.₂O₁.₁₆N₀.₂₉ on 4H-SiC", "family": "amorphous insulators on GaN and silicon carbide", "design": {"channel": "4H-SiC", "host": "Al", "guest": "Zr", "share": 0.2, "nitrogen": 0.2}, "what": "one cell of amorphous Al₀.₈Zr₀.₂O₁.₁₆N₀.₂₉", "formula": "Al40Zr10N14O59", "method": "Quenched from the melt with the learned potential PET-MAD, which also gave the vibrations, and relaxed with its cell in r²SCAN (our DFT code). The gap with vibrations is from one snapshot, so its difference from the gap at rest is noisy. A gap is at Γ. It passes over one filled level for every 20 anions, and up to as many empty ones that are spread over fewer than ten atoms. The optical permittivity is from r²SCAN in VASP.", "check_against_measurements": {"summary": "Barriers for holes were compared with 18 photoemission values from three groups, mostly of simple oxides on GaN. A change of insulator within one group's values was 0.63 eV off, against 1.03 eV for predicting no change, but among the metal oxides alone it was hardly better than predicting no change. Barriers for electrons failed the same check (1.6 eV off, no better than no change), and oxynitrides, the interface's own dipole and the other properties are unchecked.", "properties": {"barrier for holes": {"bar": "missed, with an error in a change of 0.63 eV, where 0.5 was allowed and predicting no change gives 1.03", "least_change_taken_as_resolved": "0.65 eV"}}, "failed": {"barrier for electrons": "an error in a change of 1.63 eV, against a bar of 0.50 and 1.60 for predicting no change"}}, "known_limit": "Against 12 measured cases on GaN and SiC, ten of this method's conduction edges were within about 0.8 eV, as often high as low. MgO's was about 3 eV too low, and that of an oxide of Al and Ti 1.5 eV too high. So a change in the barrier for electrons between insulators was no better than predicting none.", "caveats": ["By our own rule, a cell is partly crystallised if its cations' strongest Bragg peak is over half a perfect crystal's. Glassy ones have 0.15 to 0.4 of it, and some lie between.", "The hybrid's gaps of these glasses can miss those of real films by about 2 eV either way. Silica's is 9.9 eV against a measured 8.9 (Afanas'ev and Stesmans, 2000), and MgO's barriers on GaN are 2.3 eV for holes and 0.1 for electrons, against a measured 1.2 and 2.8 (Supardan and colleagues, 2019)."], "quench_ps": 13.8, "partly_crystallised": false, "gap_ev": {"r2scan": 3.652, "hse06": 4.556, "dielectric_dependent_pbe0": 5.691, "dielectric_dependent_pbe0_with_vibrations": 5.454}, "cations": {"Al": {"anions_around": 4.25, "median_bond_angstrom": 1.809}, "Zr": {"anions_around": 6.6, "median_bond_angstrom": 2.173}}, "largest_force_left_ev_angstrom": 0.042, "structure_from_learned_potential": {"lattice_angstrom": [[11.449, 0.0, 0.0], [0.0, 11.449, 0.0], [0.0, 0.0, 11.449]], "sites_fractional": [["O", 0.8144, 0.8922, 0.0922], ["O", 0.8655, 0.6364, 0.709], ["Zr", 0.537, 0.1299, 0.1233], ["N", 0.9973, 0.4497, 0.0106], ["Al", 0.6366, 0.8742, 0.7377], ["O", 0.8549, 0.5645, 0.204], ["O", 0.3334, 0.5438, 0.8561], ["Al", 0.5797, 0.6747, 0.0063], ["Al", 0.4439, 0.8502, 0.1285], ["O", 0.7594, 0.3778, 0.0341], ["O", 0.3374, 0.7262, 0.7088], ["O", 0.1701, 0.8312, 0.8694], ["Al", 0.6383, 0.3398, 0.942], ["Al", 0.3174, 0.1881, 0.2986], ["O", 0.4462, 0.1083, 0.29], ["Al", 0.7447, 0.5146, 0.1078], ["O", 0.6918, 0.0534, 0.1673], ["Zr", 0.5896, 0.6191, 0.5325], ["O", 0.0206, 0.4132, 0.7378], ["Al", 0.473, 0.9799, 0.3683], ["O", 0.5687, 0.431, 0.4704], ["O", 0.3116, 0.2972, 0.1916], ["O", 0.4463, 0.3323, 0.7596], ["Al", 0.9306, 0.0469, 0.404], ["O", 0.7202, 0.6145, 0.9927], ["O", 0.176, 0.7415, 0.4875], ["Al", 0.8282, 0.885, 0.9379], ["O", 0.483, 0.9066, 0.7753], ["N", 0.2936, 0.2911, 0.4251], ["N", 0.346, 0.9045, 0.4259], ["O", 0.8616, 0.3669, 0.5666], ["Al", 0.1843, 0.8997, 0.4454], ["Al", 0.6468, 0.3961, 0.3301], ["O", 0.9484, 0.7927, 0.9024], ["O", 0.4795, 0.5705, 0.0558], ["O", 0.945, 0.7309, 0.3595], ["Al", 0.9738, 0.2962, 0.6441], ["Al", 0.9707, 0.7347, 0.7592], ["O", 0.3545, 0.7373, 0.188], ["N", 0.0965, 0.0631, 0.8022], ["Al", 0.6757, 0.8841, 0.1824], ["O", 0.008, 0.5577, 0.535], ["Al", 0.1759, 0.9772, 0.9136], ["Zr", 0.216, 0.4241, 0.2818], ["N", 0.9438, 0.9906, 0.2498], ["O", 0.9579, 0.255, 0.9026], ["Al", 0.3143, 0.392, 0.8122], ["O", 0.5496, 0.9891, 0.5069], ["Al", 0.0938, 0.9912, 0.6542], ["O", 0.1557, 0.8663, 0.2965], ["Al", 0.3538, 0.5701, 0.6995], ["O", 0.6736, 0.2451, 0.8246], ["Al", 0.2304, 0.1644, 0.8017], ["Al", 0.1172, 0.1675, 0.4372], ["O", 0.2811, 0.1828, 0.6605], ["O", 0.3081, 0.0531, 0.8866], ["O", 0.9905, 0.7474, 0.1294], ["N", 0.5284, 0.2927, 0.0473], ["O", 0.9149, 0.1647, 0.6867], ["Al", 0.6934, 0.096, 0.8523], ["Al", 0.0602, 0.66, 0.4275], ["O", 0.2397, 0.9125, 0.6383], ["O", 0.1167, 0.9466, 0.0568], ["O", 0.546, 0.6802, 0.8551], ["O", 0.0969, 0.2772, 0.5509], ["Al", 0.1081, 0.9846, 0.2154], ["Zr", 0.3081, 0.6927, 0.3493], ["O", 0.0371, 0.3962, 0.2536], ["N", 0.207, 0.3031, 0.8758], ["N", 0.6148, 0.757, 0.6348], ["Zr", 0.5942, 0.3665, 0.688], ["Zr", 0.4182, 0.8584, 0.5771], ["O", 0.7634, 0.5913, 0.452], ["Al", 0.9194, 0.2933, 0.2754], ["Al", 0.667, 0.0733, 0.5661], ["Al", 0.9018, 0.3205, 0.0269], ["N", 0.8341, 0.048, 0.9253], ["O", 0.4928, 0.5332, 0.655], ["O", 0.7953, 0.0862, 0.4752], ["O", 0.1397, 0.6552, 0.0172], ["Zr", 0.7021, 0.6199, 0.7938], ["O", 0.6305, 0.4964, 0.2114], ["O", 0.1423, 0.5978, 0.3088], ["Al", 0.1023, 0.5194, 0.6594], ["Al", 0.8454, 0.0587, 0.1188], ["O", 0.9747, 0.196, 0.3811], ["Al", 0.786, 0.2543, 0.4831], ["Al", 0.0717, 0.7934, 0.0021], ["O", 0.6376, 0.4588, 0.8434], ["N", 0.3849, 0.8087, 0.9722], ["O", 0.5726, 0.0555, 0.9421], ["Zr", 0.452, 0.4197, 0.1497], ["O", 0.2668, 0.4982, 0.1243], ["N", 0.2519, 0.4571, 0.6507], ["O", 0.0298, 0.8498, 0.6778], ["O", 0.1053, 0.6517, 0.738], ["N", 0.3646, 0.5172, 0.3405], ["O", 0.7311, 0.8162, 0.8417], ["O", 0.7066, 0.5131, 0.6453], ["O", 0.1813, 0.1118, 0.2929], ["Al", 0.8501, 0.5288, 0.5751], ["Al", 0.9101, 0.8326, 0.2277], ["Al", 0.4293, 0.771, 0.8288], ["Al", 0.4304, 0.3891, 0.4091], ["N", 0.074, 0.0182, 0.4942], ["O", 0.5905, 0.8052, 0.0799], ["O", 0.4366, 0.7025, 0.4829], ["O", 0.9007, 0.2118, 0.1382], ["N", 0.7787, 0.32, 0.3404], ["O", 0.514, 0.3223, 0.2925], ["O", 0.4188, 0.0012, 0.0867], ["Al", 0.9479, 0.1207, 0.8302], ["Al", 0.4364, 0.9776, 0.9277], ["O", 0.5373, 0.8959, 0.2597], ["O", 0.6829, 0.0197, 0.7114], ["Al", 0.2474, 0.3074, 0.5822], ["Al", 0.8149, 0.6551, 0.3252], ["Al", 0.0653, 0.3691, 0.886], ["Al", 0.182, 0.7884, 0.7176], ["Zr", 0.0306, 0.5623, 0.1366], ["Zr", 0.3123, 0.6381, 0.0193], ["O", 0.6549, 0.2283, 0.5727], ["O", 0.7586, 0.7883, 0.273]]}, "structure_after_r2scan": {"lattice_angstrom": [[11.667, 0.061, 0.086], [0.061, 11.195, -0.185], [0.086, -0.185, 11.393]], "sites_fractional": [["O", 0.8106, 0.8913, 0.0943], ["O", 0.8638, 0.6329, 0.7034], ["Zr", 0.5387, 0.147, 0.1402], ["N", 0.9961, 0.453, 0.012], ["Al", 0.6337, 0.8738, 0.7403], ["O", 0.8534, 0.5644, 0.2028], ["O", 0.3348, 0.5504, 0.8541], ["Al", 0.5802, 0.6783, 0.0028], ["Al", 0.4461, 0.8581, 0.1313], ["O", 0.7603, 0.3807, 0.0315], ["O", 0.3351, 0.7299, 0.7085], ["O", 0.1704, 0.8255, 0.8695], ["Al", 0.6414, 0.3437, 0.9399], ["Al", 0.3143, 0.1819, 0.2989], ["O", 0.4448, 0.109, 0.3043], ["Al", 0.7436, 0.5219, 0.1062], ["O", 0.6915, 0.0592, 0.1752], ["Zr", 0.5891, 0.6148, 0.5281], ["O", 0.0227, 0.411, 0.7349], ["Al", 0.4714, 0.9787, 0.3765], ["O", 0.5676, 0.429, 0.4583], ["O", 0.3189, 0.2873, 0.1877], ["O", 0.441, 0.3294, 0.7583], ["Al", 0.9285, 0.0417, 0.405], ["O", 0.7193, 0.6195, 0.9913], ["O", 0.1742, 0.7356, 0.4927], ["Al", 0.8271, 0.8814, 0.9395], ["O", 0.4822, 0.9093, 0.7737], ["N", 0.2995, 0.2952, 0.4222], ["N", 0.3439, 0.9044, 0.4292], ["O", 0.8642, 0.3543, 0.5715], ["Al", 0.1843, 0.9, 0.461], ["Al", 0.6489, 0.3955, 0.3212], ["O", 0.9482, 0.79, 0.9014], ["O", 0.4804, 0.5762, 0.0517], ["O", 0.9458, 0.7277, 0.3569], ["Al", 0.9798, 0.2872, 0.6424], ["Al", 0.9659, 0.7353, 0.7533], ["O", 0.3565, 0.7441, 0.1894], ["N", 0.1012, 0.0592, 0.8183], ["Al", 0.6731, 0.8873, 0.1859], ["O", 0.0071, 0.551, 0.5288], ["Al", 0.1855, 0.9732, 0.9219], ["Zr", 0.2215, 0.4207, 0.2754], ["N", 0.9453, 0.9883, 0.2489], ["O", 0.9528, 0.2613, 0.8949], ["Al", 0.3105, 0.3942, 0.8114], ["O", 0.5466, 0.9864, 0.5137], ["Al", 0.0658, 0.0099, 0.6595], ["O", 0.1603, 0.8598, 0.3067], ["Al", 0.3537, 0.5708, 0.6956], ["O", 0.6779, 0.2445, 0.8215], ["Al", 0.2292, 0.1627, 0.806], ["Al", 0.1082, 0.163, 0.4329], ["O", 0.2717, 0.1794, 0.6606], ["O", 0.3114, 0.0559, 0.8912], ["O", 0.9871, 0.7474, 0.125], ["N", 0.5317, 0.2969, 0.0423], ["O", 0.9487, 0.1396, 0.6841], ["Al", 0.696, 0.0948, 0.8558], ["Al", 0.0604, 0.6579, 0.4255], ["O", 0.2326, 0.913, 0.6312], ["O", 0.1224, 0.94, 0.063], ["O", 0.5456, 0.6876, 0.8536], ["O", 0.1001, 0.2791, 0.544], ["Al", 0.1082, 0.9735, 0.2214], ["Zr", 0.3083, 0.6992, 0.3496], ["O", 0.0398, 0.3965, 0.2552], ["N", 0.205, 0.3081, 0.8788], ["N", 0.6224, 0.7488, 0.6384], ["Zr", 0.5881, 0.3645, 0.6902], ["Zr", 0.4116, 0.8602, 0.5821], ["O", 0.7652, 0.5886, 0.4526], ["Al", 0.9217, 0.2958, 0.2765], ["Al", 0.666, 0.069, 0.5671], ["Al", 0.9008, 0.324, 0.0264], ["N", 0.8353, 0.0483, 0.9298], ["O", 0.4916, 0.5308, 0.6518], ["O", 0.7944, 0.0805, 0.4767], ["O", 0.1434, 0.6528, 0.0234], ["Zr", 0.6989, 0.6227, 0.7852], ["O", 0.6309, 0.5036, 0.2109], ["O", 0.1476, 0.5973, 0.3055], ["Al", 0.1016, 0.5164, 0.653], ["Al", 0.8432, 0.0602, 0.1217], ["O", 0.9684, 0.1949, 0.3825], ["Al", 0.783, 0.252, 0.479], ["Al", 0.0713, 0.7894, 0.9978], ["O", 0.6319, 0.4623, 0.8423], ["N", 0.3838, 0.8189, 0.9752], ["O", 0.5783, 0.0547, 0.9436], ["Zr", 0.4523, 0.4278, 0.1454], ["O", 0.2764, 0.4945, 0.1183], ["N", 0.2511, 0.4568, 0.6506], ["O", 0.0216, 0.8575, 0.6801], ["O", 0.0995, 0.6543, 0.7302], ["N", 0.3692, 0.5149, 0.3295], ["O", 0.7316, 0.8172, 0.8405], ["O", 0.7041, 0.5055, 0.6396], ["O", 0.1786, 0.11, 0.294], ["Al", 0.8492, 0.5225, 0.5727], ["Al", 0.9027, 0.8317, 0.2232], ["Al", 0.4257, 0.7744, 0.8294], ["Al", 0.4337, 0.3851, 0.399], ["N", 0.0672, 0.0167, 0.4938], ["O", 0.5896, 0.8127, 0.078], ["O", 0.4372, 0.7019, 0.4836], ["O", 0.9022, 0.2139, 0.1362], ["N", 0.7799, 0.3214, 0.3391], ["O", 0.5231, 0.314, 0.2774], ["O", 0.4257, 0.014, 0.095], ["Al", 0.9543, 0.1151, 0.8422], ["Al", 0.4406, 0.9875, 0.9344], ["O", 0.538, 0.8944, 0.2656], ["O", 0.6861, 0.0177, 0.7113], ["Al", 0.249, 0.3041, 0.5782], ["Al", 0.8148, 0.6558, 0.3288], ["Al", 0.0644, 0.3726, 0.8843], ["Al", 0.175, 0.7934, 0.7133], ["Zr", 0.0295, 0.5646, 0.1418], ["Zr", 0.313, 0.6449, 0.0209], ["O", 0.654, 0.2274, 0.5697], ["O", 0.7577, 0.7907, 0.2762]]}, "run_times": ["r²SCAN and HSE06 on the channel's crystal in our DFT code (8 atoms): 8 s on 16 vCPUs (Intel Xeon).", "melt, quench and vibrations of the glass with PET-MAD, 6 runs (123 atoms): 2,378 to 3,156 s each on 4 vCPUs (AMD EPYC).", "r²SCAN relaxation of the glass in our DFT code, 6 runs (123 atoms): 131 to 449 s each on 16 vCPUs (Intel Xeon).", "levels of the glass in our DFT code, once with HSE06 and twice with dielectric-dependent PBE0, 6 runs (123 atoms): 229 to 323 s each on 16 vCPUs (Intel Xeon).", "melt and quench of the insulator on the channel with PET-MAD, 10 runs (292 atoms): 984 to 1,915 s each on 16 vCPUs (AMD EPYC, Intel Xeon).", "r²SCAN relaxation of the stack in our DFT code, 10 runs (388 atoms): 193 to 281 s each on 16 vCPUs (Intel Xeon)."]}